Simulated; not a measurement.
{"formula": "C6H4CdN4S2", "space_group": "P2_1/m", "property": "band gap under pressure", "method": {"name": "r²SCAN+rVV10, from cells of slightly less and more volume with the shape and atoms relaxed, at 0 K", "program": "dft", "known_error": "In our tests of r²SCAN on nine mostly stiff crystals without moments, the gap's dE/d ln V was on average 1.0 eV from the measured one and its dE/dP 7 meV per GPa, though a soft crystal's error per GPa can be many times that."}, "notes": ["Its molecules, chains or layers are only weakly bound to one another, so the modulus, and any slope per GPa, is rough.", "The remaining notes are on the crystal's structure and ground state.", "The gap in r²SCAN+rVV10 is typically 20 to 30% too narrow, by our tests."], "caution": "Some of these results are doubtful; see the notes after them.", "values": {"gap_slope_with_pressure_meV_per_GPa": -57.8, "gap_slope_with_log_volume_eV": 0.68, "least_direct_gap_slope_with_log_volume_eV": 0.36, "hydrostatic_bulk_modulus_GPa": 11.8}, "structure": {"cell": {"a": 5.562, "b": 12.391, "c": 6.89, "beta": 104.61}, "sites": [["Cd", "2a", 0, 0, 0], ["C", "2e", 0.1017, 0.25, 0.1157], ["C", "2e", 0.5405, 0.25, 0.3883], ["C", "4f", 0.4214, 0.1548, 0.315], ["C", "4f", 0.4382, 0.0963, 0.8096], ["N", "4f", 0.2019, 0.1548, 0.1788], ["N", "4f", 0.3515, 0.6007, 0.1022], ["H", "2e", 0.718, 0.25, 0.4985], ["H", "2e", 0.9246, 0.25, 0.0045], ["H", "4f", 0.5026, 0.0769, 0.3641], ["S", "4f", 0.1488, 0.0874, 0.6842]], "relaxed_in": "r²SCAN+rVV10", "starting_structure": "a measured one from the Crystallography Open Database"}, "ground_state": {"method": "r²SCAN+rVV10", "program": "dft", "energy_above_hull_meV_per_atom": 255, "band_gap_eV": 2.76, "magnetic_order": "none"}, "notes_on_the_results": {"notes": ["With 2% less and more volume (steps of 0.02 in ln V), and the shape and atoms relaxed, the pressure changes by +0.26 and −0.21 GPa, which is a bulk modulus of 11.8 GPa. Each 1% of volume changes a by 0.21%, b by 0.21% and c by 0.53%, and the angles too.", "The r²SCAN+rVV10 gap changes by −13 meV when squeezed and by +14 meV when stretched, so dE/d ln V is 0.68 eV and dE/dP is −57.8 meV per GPa.", "The least direct gap changes by −8 meV when squeezed and by +7 meV when stretched, so its dE/d ln V is 0.36 eV and its dE/dP is −30.5 meV per GPa.", "A slope of under 1 eV in the volume is within the method's error, so even its sign is unsure.", "The remaining notes are on the crystal's structure and ground state.", "Its volume ends 5% smaller than in the measured structure from which it began. The calculation leaves out thermal and zero-point expansion."]}, "run_times": {"this_property": ["r²SCAN+rVV10 relaxation in a fixed cell, 7 runs (34 atoms, 80 k-points): from 16 s (1 step) to 53 s (9 steps) on 16 vCPUs (AMD EPYC), summing to 4.2 min.", "r²SCAN+rVV10 single point with band energies, 3 runs (34 atoms, 24 k-points): from 10 s (bands at 31 k-points) to 12 s (bands at 32 k-points) on 16 vCPUs (AMD EPYC), summing to 33 s.", "Together these used 75 vCPU-minutes."]}}